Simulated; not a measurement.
{"formula": "C2H30MgO18S2", "space_group": "R-3", "property": "Bader charges", "method": {"name": "r²SCAN+rVV10, with Bader's analysis of the density", "program": "our DFT code", "known_error": "In our tests on over 100 crystals, our DFT code's and VASP's mean charges of an element differed by 0.01 e in the median, and by about 0.3 e at most, in perchlorates, where our DFT code's match a calculation with all the electrons."}, "notes": ["Sites are numbered by element in the order of the structure's list, and are given only where an element's atoms differ by 0.05 e or more.", "A Bader charge is not an oxidation state: in a salt it's usually smaller, and in an alloy it also counts how the atoms share the space.", "Our own script averages the atoms' charges, and gives any maximum of the density on a bond between two like atoms of a non-metal or metalloid to those atoms.", "The remaining notes are on the crystal's structure and ground state.", "In a crystal of molecules, the gap in r²SCAN+rVV10 was typically 35 to 45% narrower than by G₀W₀ in our tests."], "structure": {"cell": {"a": 8.964, "c": 21.303}, "sites": [["Mg", "3a", 0, 0, 0], ["H", "18f", 0.0075, 0.1193, 0.394], ["H", "18f", 0.0326, 0.8113, 0.0953], ["H", "18f", 0.0451, 0.5867, 0.1662], ["H", "18f", 0.0242, 0.4848, 0.6135], ["H", "18f", 0.0775, 0.5827, 0.8716], ["C", "6c", 0, 0, 0.3784], ["O", "18f", 0.0085, 0.5402, 0.8332], ["O", "18f", 0.0067, 0.1601, 0.7243], ["O", "18f", 0.0205, 0.1985, 0.9458], ["S", "6c", 0, 0, 0.2957]], "relaxed_in": "r²SCAN+rVV10", "starting_structure": "a measured one from the Crystallography Open Database"}, "values": {"mean_charges_e": {"Mg": 1.78, "H": 0.53, "C": -0.18, "O": -1.33, "S": 3.35}, "charges_of_unlike_sites_e": {"H1": 0.09, "H2": 0.64, "H3": 0.64, "H4": 0.64, "H5": 0.64, "O1": -1.28, "O2": -1.41, "O3": -1.31}, "mean_basin_volumes_Å3": {"Mg": 4.5, "H": 2.8, "C": 11.6, "O": 19.5, "S": 5.2}}, "ground_state": {"method": "r²SCAN+rVV10", "program": "our DFT code", "energy_above_hull_meV_per_atom": 37, "magnetic_order": "none"}, "notes_on_the_results": {"notes": ["The basins leave out 4% of the cell, where the density is under 0.001 electrons per bohr³.", "The remaining notes are on the crystal's structure and ground state.", "Its volume ends 6% smaller than in the measured structure from which it began. The calculation leaves out thermal and zero-point expansion."]}, "run_times": {"this_property": ["Our DFT code, r²SCAN+rVV10 single point with Bader charges (53 atoms, 98 k-points): 17 s on 16 vCPUs (AMD EPYC)."]}}